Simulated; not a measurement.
{"material": "A free film of monoclinic (P2₁/c) ZrO2 with (001) faces, 6 layers of cations thick, in a 2×1 cell, at its crystal's own lattice, bare, doped with 1 × (1 Y for Zr and 1 interstitial H) in the cell", "series": ["A free film of ZrO2, 6 layers of cations thick, with 4 in each, at its crystal's own lattice, doped with 1 × (1 Y for Zr and 1 interstitial H) in the cell. What changes is the phase and its face.", "A free film of monoclinic (P2₁/c) ZrO2 with (001) faces, 6 layers of cations thick, in a 2×1 cell, at its crystal's own lattice, bare, doped with 1 × (a dopant's neutral group) in the cell. What changes is the dopant.", "A free film of a compound in the phase monoclinic (P2₁/c) with (001) faces, 6 layers of cations thick, in a 2×1 cell, at its crystal's own lattice, bare, doped with 1 × (1 Y for the host's cation and 1 interstitial H) in the cell. What changes is the compound."], "method": "Plane-wave PAW DFT in VASP 6.6.1, with static nuclei and a 600 eV cutoff, on a neutral periodic film of Zr23YO48H with 14 Å of vacuum and a dipole correction. It was cut from the crystal's r²SCAN+rVV10 structure (indexed on a cell of 5.130, 5.234 and 5.291 Å at 90.0°, 99.1° and 90.0°), with a face of 10.259 × 5.234 Å at 90.0°. Energies are on a 1×2 k-mesh that is shifted off Γ. Levels are on a 1×2 one with Γ, which can miss a band's edge, and so are HSE06's energies, as differences from r²SCAN+rVV10's. One-shot HSE06 is HSE06's energy and levels on r²SCAN+rVV10's orbitals, without self-consistency. There is no vibrational energy, substrate or electrode. The cell has 24 cation sites, 4 in each layer, so the dopants aren't dilute. At each depth the learned potential PET-MAD, with an electrostatic term of ours, searched their sites and surroundings, from the undoped film's r²SCAN+rVV10 structure. The dopants stay in the named layers of cations, or for an anion beside them, and anything that only balances their charge may lie about a layer further. The middle is only 2 layers under a face's, so it isn't the bulk. It is both central layers, which dopants may share, so the sign of the vacuum's step there can depend on which the search took. r²SCAN+rVV10 relaxed the lowest few, with every atom free and steps from PET-MAD, and the other functionals' values are single points on the lowest that keeps the phase, or failing that the lowest. For the solution energy the undoped film takes up 1 cation of bixbyite Y2O3 and 0.5 H2O and gives off 1 cation of monoclinic ZrO2, with molecules as free ones at 0 K. By our own mark, a doped film keeps its phase if the bonds of the half of its cations that lie furthest from the dopants are, as vectors, within 0.16 Å of the undoped film's on average.", "known_errors": ["r²SCAN+rVV10's segregation energies, against 4 estimated from annealed surfaces (Y in ZrO2 and Al2O3, Ca in MgO and Mg in Al2O3): 143% off on average (our mark is 50%), and 3 are too large in size; 4 of 4 have the right sign. This missed our marks. Their trends across dopants, and the solution energies, are unchecked.", "The crystals' ionisation energies in HSE06, one-shot or self-consistent, against 9 from photoemission on oxides and GaN: 7% off on average (our mark is 10%), and 3 are too large in size; the changes between them are 71% off (mark 50%), and 24 of 27 go the right way. This missed our marks.", "A search with twice the effort, from another seed, found a lower form, by over 0.05 eV a cell, in 3 of 35 of the dopants' depths that keep their phase. The largest gain was 1.05 eV a cell, or 70% of their mean solution energy.", "In PBEsol, Quantum ESPRESSO's energies for each area differ from VASP's by 1.1% on average, in 82 of our bare films.", "On average over the 319 of our bare ZrO2 films that had both, one-shot HSE06 differs from self-consistent HSE06 by 0.2% in the energy for each area, +0.05 eV (+0.6%) in the ionisation energy and +0.12 eV (+2.4%) in the gap.", "A dopant's own empty level may be further off. One-shot gaps are wider than self-consistent ones by 10% in TiO2, 32% in CeO2, and within 5% of them in our other compounds that had both.", "A doped film often has several nearly tied forms, and which is lowest can change the vacuum's step by 1 eV, or as much as its whole size."], "thickness_at_the_crystal's_density_nm": 1.57, "segregation_energy_eV_per_Y": {"about": "The film's energy with the dopants there, over that with them in its middle.", "in the top layer": {"r²SCAN+rVV10": -1.37, "r²SCAN": -1.411, "PBEsol": -1.301, "LDA": -1.258, "one-shot HSE06": -1.514, "methods_agree_on_the_sign": "yes"}, "in the second layer": {"r²SCAN+rVV10": -0.661, "r²SCAN": -0.685, "PBEsol": -0.664, "LDA": -0.642, "one-shot HSE06": -0.736, "methods_agree_on_the_sign": "yes"}}, "about_the_edges": "Against the vacuum beside each face. The film's own edges are its last filled and first empty levels, wherever in the film they lie.", "the_undoped_film's_own_edges_eV": {"r²SCAN+rVV10": {"top": {"ionisation_energy": 8.11, "electron_affinity": 3.84}, "bottom": {"ionisation_energy": 8.11, "electron_affinity": 3.84}, "gap": 4.27}, "one-shot HSE06": {"top": {"ionisation_energy": 8.86, "electron_affinity": 3.36}, "bottom": {"ionisation_energy": 8.87, "electron_affinity": 3.37}, "gap": 5.5}}, "about_the_sites": "Coordinations are Hoppe's effective ones, with their weighted bond lengths, and charges are Bader's.", "with_the_dopants": {"in the top layer": {"search": "PET-MAD relaxed 580 starts, of which 0 left the phase, and r²SCAN+rVV10 relaxed 3. Of PET-MAD's starts, 8 came from the forms that like dopants or hosts take. The others ended +0.05 and +0.20 eV from this one.", "r²SCAN+rVV10_change_in_the_bonds_far_from_them_A": 0.01, "that_change_in_each_layer_from_the_top_A": [0.17, 0.09, 0.03, 0.01, 0.01, 0.01], "solution_energy_eV_per_Y": {"r²SCAN+rVV10": -1.513, "r²SCAN": -1.392, "PBEsol": -1.324, "LDA": -1.618, "one-shot HSE06": -1.331, "methods_agree_on_the_sign": "yes"}, "change_from_the_undoped_film_in_the_top's_vacuum_over_the_bottom's_eV": {"PBEsol": -1.19, "LDA": -1.21}, "the_film's_own_edges_eV": {"r²SCAN+rVV10": {"top": {"ionisation_energy": 6.88, "electron_affinity": 2.63}, "bottom": {"ionisation_energy": 8.11, "electron_affinity": 3.86}, "gap": 4.25}, "one-shot HSE06": {"top": {"ionisation_energy": 7.63, "electron_affinity": 2.15}, "bottom": {"ionisation_energy": 8.86, "electron_affinity": 3.38}, "gap": 5.48}}, "r²SCAN+rVV10_sites": [{"what": "Y", "depth_under_the_top_layer_A": -0.16, "coordination": 4.7, "bond_A": 2.202, "bader_charge_e": 2.24}, {"what": "H", "depth_under_the_top_layer_A": -2.18, "distances_to_those_before_A": [3.08]}]}, "in the second layer": {"search": "PET-MAD relaxed 582 starts, of which 0 left the phase, and r²SCAN+rVV10 relaxed 3. Of PET-MAD's starts, 10 came from the forms that like dopants or hosts take. The others ended +0.00 and +0.12 eV from this one.", "r²SCAN+rVV10_change_in_the_bonds_far_from_them_A": 0.02, "that_change_in_each_layer_from_the_top_A": [0.17, 0.16, 0.09, 0.03, 0.02, 0.01], "solution_energy_eV_per_Y": {"r²SCAN+rVV10": -0.804, "r²SCAN": -0.666, "PBEsol": -0.686, "LDA": -1.002, "one-shot HSE06": -0.553, "methods_agree_on_the_sign": "yes"}, "change_from_the_undoped_film_in_the_top's_vacuum_over_the_bottom's_eV": {"r²SCAN+rVV10": -0.3, "r²SCAN": -0.3, "PBEsol": -0.28, "LDA": -0.27}, "the_film's_own_edges_eV": {"r²SCAN+rVV10": {"top": {"ionisation_energy": 7.81, "electron_affinity": 3.57}, "bottom": {"ionisation_energy": 8.12, "electron_affinity": 3.87}, "gap": 4.25}, "one-shot HSE06": {"top": {"ionisation_energy": 8.57, "electron_affinity": 3.1}, "bottom": {"ionisation_energy": 8.87, "electron_affinity": 3.4}, "gap": 5.47}}, "r²SCAN+rVV10_sites": [{"what": "Y", "depth_under_the_top_layer_A": 2.54, "coordination": 6.3, "bond_A": 2.309, "bader_charge_e": 2.24}, {"what": "H", "depth_under_the_top_layer_A": 0.73, "distances_to_those_before_A": [3.02]}]}, "in the middle": {"search": "PET-MAD relaxed 582 starts, of which 4 left the phase, and r²SCAN+rVV10 relaxed 3. Of PET-MAD's starts, 10 came from the forms that like dopants or hosts take. The others ended +0.08 and +0.11 eV from this one.", "r²SCAN+rVV10_change_in_the_bonds_far_from_them_A": 0.07, "that_change_in_each_layer_from_the_top_A": [0.12, 0.23, 0.23, 0.11, 0.06, 0.05], "solution_energy_eV_per_Y": {"r²SCAN+rVV10": -0.143, "r²SCAN": 0.02, "PBEsol": -0.022, "LDA": -0.36, "one-shot HSE06": 0.183, "methods_agree_on_the_sign": "no"}, "change_from_the_undoped_film_in_the_top's_vacuum_over_the_bottom's_eV": {"r²SCAN+rVV10": -0.04, "r²SCAN": -0.04, "PBEsol": -0.03, "LDA": -0.03}, "the_film's_own_edges_eV": {"r²SCAN+rVV10": {"top": {"ionisation_energy": 8.08, "electron_affinity": 3.81}, "bottom": {"ionisation_energy": 8.12, "electron_affinity": 3.85}, "gap": 4.27}, "one-shot HSE06": {"top": {"ionisation_energy": 8.84, "electron_affinity": 3.35}, "bottom": {"ionisation_energy": 8.88, "electron_affinity": 3.39}, "gap": 5.49}}, "r²SCAN+rVV10_sites": [{"what": "Y", "depth_under_the_top_layer_A": 5.15, "coordination": 6.6, "bond_A": 2.299, "bader_charge_e": 2.25}, {"what": "H", "depth_under_the_top_layer_A": 5.06, "distances_to_those_before_A": [2.6]}]}}, "r²SCAN+rVV10_structure_with_the_dopants_in_the_top_layer": {"cell_A": [[10.259, 0.0, 0.0], [0.0, 5.234, 0.0], [0.0, 0.0, 30.4]], "fractional_positions": {"H": "0.2479 0.1214 0.7695", "O": "0.2265 0.1361 0.7389; 0.6972 0.7126 0.7356; 0.9266 0.1692 0.7354; 0.5049 0.2073 0.7272; 0.4392 0.7024 0.6809; 0.9369 0.6895 0.6795; 0.7273 0.2421 0.6625; 0.2310 0.2892 0.6576; 0.2188 0.8027 0.6504; 0.7009 0.7442 0.6468; 0.9845 0.2463 0.6404; 0.4807 0.2578 0.6400; 0.4743 0.7960 0.5914; 0.9762 0.7850 0.5909; 0.7760 0.2552 0.5750; 0.2756 0.2577 0.5733; 0.2375 0.7484 0.5641; 0.7388 0.7513 0.5627; 0.5413 0.2074 0.5492; 0.0386 0.2081 0.5489; 0.5132 0.7038 0.5039; 0.0134 0.7024 0.5036; 0.8173 0.2472 0.4882; 0.3182 0.2465 0.4874; 0.2783 0.7545 0.4784; 0.7798 0.7553 0.4762; 0.5834 0.2972 0.4612; 0.0834 0.2977 0.4610; 0.0546 0.7933 0.4154; 0.5614 0.7865 0.4152; 0.8572 0.2545 0.4020; 0.3594 0.2475 0.4015; 0.3196 0.7402 0.3933; 0.8215 0.7512 0.3886; 0.1210 0.2044 0.3745; 0.6196 0.2248 0.3734; 0.1212 0.7360 0.3248; 0.6194 0.7873 0.3214; 0.8885 0.2598 0.3186; 0.3754 0.1831 0.3157; 0.3793 0.6931 0.3114; 0.8752 0.7655 0.3010; 0.1585 0.2858 0.2846; 0.6516 0.3379 0.2829; 0.1019 0.7831 0.2373; 0.3905 0.8377 0.2324; 0.6698 0.8314 0.2315; 0.8996 0.2860 0.2305", "Y": "0.0675 0.3928 0.7031", "Zr": "0.8124 0.9490 0.7026; 0.5971 0.4882 0.6963; 0.3662 0.0575 0.6897; 0.8553 0.5307 0.6197; 0.3410 0.5509 0.6188; 0.1255 0.0452 0.6073; 0.6274 0.0402 0.6065; 0.3880 0.9607 0.5326; 0.8891 0.9568 0.5319; 0.6677 0.4605 0.5199; 0.1667 0.4579 0.5196; 0.4293 0.5421 0.4457; 0.9294 0.5401 0.4446; 0.2076 0.0374 0.4330; 0.7093 0.0470 0.4325; 0.4687 0.9560 0.3594; 0.9737 0.9586 0.3569; 0.2546 0.4420 0.3459; 0.7400 0.4805 0.3452; 0.2479 0.9314 0.2725; 0.0080 0.5147 0.2682; 0.7832 0.0679 0.2641; 0.5347 0.6501 0.2635"}}, "run_times": ["a crystal's r²SCAN+rVV10 relaxation in VASP, with steps from PET-MAD, 10 runs (12 to 24 atoms): 274 to 1,537 s each on 16 vCPUs (AMD EPYC, Intel Xeon).", "a search of the faces with the learned potential PET-MAD, 4 runs (36 to 72 atoms): 185 to 308 s each on 16 vCPUs (AMD EPYC, Intel Xeon).", "a film's r²SCAN+rVV10 relaxation in VASP, with steps from PET-MAD, 13 runs (36 to 73 atoms): 556 to 1,897 s each on 16 vCPUs (AMD EPYC, Intel Xeon).", "a crystal's r²SCAN+rVV10 relaxation in VASP, with steps from PET-MAD, 2 runs (12 atoms): 330 to 446 s each on 8 vCPUs (Intel Xeon).", "a search of the dopants' sites with the learned potential PET-MAD, 12 runs (73 atoms): 171 to 304 s each on 32 vCPUs (AMD EPYC, Intel Xeon).", "a search of the dopants' sites with the learned potential PET-MAD, 9 runs (73 atoms): 49 to 135 s each on 8 vCPUs (AMD EPYC, Intel Xeon).", "a film's single points in VASP, in r²SCAN+rVV10, r²SCAN, PBEsol and the LDA, with Bader's charges by critic2, 4 runs (72 to 73 atoms): 1,484 to 1,791 s each on 16 vCPUs (AMD EPYC, Intel Xeon).", "a film's one-shot HSE06 single point in VASP, after one in r²SCAN+rVV10, 4 runs (72 to 73 atoms): 1,255 to 1,419 s each on 16 vCPUs (AMD EPYC, Intel Xeon).", "a crystal's single points in VASP, in r²SCAN+rVV10, r²SCAN, PBEsol and the LDA, with Bader's charges by critic2 (24 atoms): 558 s on 8 vCPUs (AMD EPYC).", "a crystal's one-shot HSE06 single point in VASP, after one in r²SCAN+rVV10, 2 runs (24 to 40 atoms): 138 to 751 s each on 16 vCPUs (AMD EPYC).", "a crystal's r²SCAN+rVV10 relaxation in VASP, with steps from PET-MAD (40 atoms): 1,171 s on 32 vCPUs (AMD EPYC).", "a crystal's single points in VASP, in r²SCAN+rVV10, r²SCAN, PBEsol and the LDA, with Bader's charges by critic2 (40 atoms): 1,337 s on 32 vCPUs (AMD EPYC).", "a crystal's single points in VASP, in r²SCAN+rVV10, r²SCAN, PBEsol and the LDA, with Bader's charges by critic2 (12 atoms): 179 s on 16 vCPUs (AMD EPYC).", "a crystal's one-shot HSE06 single point in VASP, after one in r²SCAN+rVV10 (12 atoms): 197 s on 8 vCPUs (AMD EPYC).", "a molecule's r²SCAN+rVV10 relaxation in VASP, and its single points in the other functionals (3 atoms): 457 s on 16 vCPUs (AMD EPYC)."]}